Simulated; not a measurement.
{"formula": "MgAuZn", "space_group": "Cmcm", "property": "relaxed structure and formation energy", "method": {"name": "r²SCAN", "program": "our DFT code", "known_error": "On alloys and other crystals with few anions or none in our tests, it missed measured formation enthalpies by 0.05 eV per atom and volumes by 1.5% on average. Its competing phases and elements may have used one too. Put on one zero, their energies agreed within 0.13 meV per atom in nine of ten, but about one magnetic run in fifty ended in another state."}, "notes": ["A learned potential took the relaxation's first steps, and DFT finished it. No distortion of lower symmetry was looked for, except any that an order of spins or orbitals brings, so the crystal may be unstable against one.", "The values with spin–orbit coupling rest on a further run, with no atom moved. All the others leave it out. In our tests on six compounds, our DFT code and VASP differed by 0.01 eV per atom on average in the coupling's effect on the formation energy.", "The hull is built from a list of measured and predicted phases of these elements, in the same method. Most of those were relaxed by a learned potential and then loosely by DFT, which in a few left the potential's cell as it was.", "In our tests the cohesive energies of 22 transition metals missed by 0.4 eV per atom on average, and a compound carries its elements' errors in proportion.", "The states at the Fermi level are averaged over about 0.1 eV.", "The formation energy is relative to hcp Mg, fcc Au and hcp Zn."], "structure": {"cell": {"a": 4.246, "b": 9.502, "c": 5.208}, "sites": [["Mg", "4c", 0, 0.2891, 0.25], ["Au", "4c", 0, 0.5953, 0.25], ["Zn", "4a", 0, 0, 0]], "relaxed_in": "r²SCAN", "before_relaxation": {"source": "a calculated one from the Alexandria database", "space_group": "Cmcm", "cell": {"a": 4.316, "b": 9.491, "c": 5.285}, "sites": [["Mg", "4c", 0, 0.2907, 0.25], ["Au", "4c", 0, 0.5985, 0.25], ["Zn", "4a", 0, 0, 0]]}}, "values": {"formation_energy_eV_per_atom": -0.422, "energy_above_hull_meV_per_atom": 0, "cohesive_energy_eV_per_atom": 2.62, "band_gap_eV": 0.0, "states_at_fermi_level_per_eV_per_atom": 0.29, "unenhanced_sommerfeld_coefficient_mJ_per_K2_per_mol_of_atoms": 0.68, "density_g_per_cm3": 9.06, "volume_Å3_per_atom": 17.51, "magnetic_order": "none", "formation_energy_with_spin_orbit_eV_per_atom": -0.438, "band_gap_with_spin_orbit_eV": 0.0, "states_at_fermi_level_with_spin_orbit_per_eV_per_atom": 0.29, "dimensions_of_bonding": 3, "is_polar": false, "nearest_neighbours_Å": {"Zn–Zn": 2.6, "Au–Zn": 2.65, "Mg–Au": 2.81}, "neighbours": {"Mg": "5 Au (2 at 2.81, 2 at 2.83 and 1 at 2.91 Å), 6 Zn (2 at 3.04 and 4 at 3.20 Å) and 4 Mg at 3.44 Å", "Au": "4 Zn at 2.65 Å, 5 Mg (2 at 2.81, 2 at 2.83 and 1 at 2.91 Å) and 2 Au at 3.17 Å", "Zn": "2 Zn at 2.60 Å, 4 Au at 2.65 Å and 6 Mg (2 at 3.04 and 4 at 3.20 Å)"}, "lowest_mixture_of_other_formulas": [{"formula": "MgAu", "space_group": "Pm-3m", "share_of_atoms": 0.444, "formation_energy_eV_per_atom": -0.61, "structure_is_from": "the Materials Project"}, {"formula": "Mg2AuZn3", "space_group": "R-3m", "share_of_atoms": 0.333, "formation_energy_eV_per_atom": -0.299, "structure_is_by_analogy": true}, {"formula": "AuZn3", "space_group": "Pm-3n", "share_of_atoms": 0.222, "formation_energy_eV_per_atom": -0.18, "structure_is_from": "the Materials Project"}], "energy_above_that_mixture_meV_per_atom": -12}, "notes_on_the_results": {"notes": ["Learned potentials relaxed some other structures of this formula and put them higher, and DFT didn't calculate them, so one may still be lower. The nearest is in space group Imma, and is estimated to lie about 55 meV per atom higher.", "The relaxed crystal is itself among the listed phases, one from Alexandria.", "No lower state came from starting with parallel spins."]}, "run_times": {"relaxation_and_ground_state": ["The learned potential PET-MAD, first guess at the structure, which DFT may not use (6 atoms): 20 s on 4 vCPUs (AMD EPYC).", "Our DFT code, r²SCAN single point, 5 runs (6 atoms): from 11 s (320 k-points, light settings) to 18 s (320 k-points, spin-polarised, light settings) on 4 vCPUs (AMD EPYC), summing to 75 s.", "Our DFT code, r²SCAN relaxation (6 atoms, 384 k-points, 8 steps): 30 s on 4 vCPUs (AMD EPYC).", "Our DFT code, r²SCAN relaxation (6 atoms, 960 k-points, 5 steps): 9 s on 16 vCPUs (AMD EPYC).", "Our DFT code, r²SCAN single point with band energies (6 atoms, 400 k-points, bands at 357 k-points): 11 s on 16 vCPUs (AMD EPYC).", "Our DFT code, r²SCAN single point with density of states (6 atoms, 162 k-points, 1,296-point k-mesh for the density of states): 16 s on 4 vCPUs (AMD EPYC).", "Our DFT code, r²SCAN+SOC single point with density of states (6 atoms, 162 k-points, 1,296-point k-mesh for the density of states): 20 s on 16 vCPUs (AMD EPYC).", "Together these used 20 vCPU-minutes."]}}